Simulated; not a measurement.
{"formula": "Ba2IrGa6", "space_group": "P-3m1", "property": "optical response and colour of a metal", "method": {"name": "r²SCAN", "program": "dft", "known_error": "In our tests on 21 metals, its reflectance near 633 nm missed the measured one by 4 percentage points in the median, but by 19 to 28 in copper, TiN and AuAl₂, and in an earlier test by 38 in VN."}, "notes": ["The spectrum is that of independent particles, without local fields or spin–orbit coupling. The free electrons' damping isn't calculated, but taken as 0.1 eV. The transitions between bands are smeared by 0.1 eV, and their lifetimes, which would smooth peaks and dips, are left out.", "A reflectance is a flat surface's at normal incidence, and the colour is that of its mirror reflection in daylight. They and ε are means over polarisations. The film is free-standing and has that mean ε, and the sunlight is AM1.5G. The sphere is far smaller than the wavelength, and a value for a range is a mean over photon energy.", "The lowest plasmon is taken as the first energy at which ε₁ rises through zero with an ε₂ under 2, or under 5 if that zero is sharp. The strongest peak of energy loss can lie far higher. Over 8 eV ε₁ often grazes zero, so the plasmon can be many eV wide, and another zero could have counted. Its energy hasn't been tested against measurement."], "structure": {"cell": {"a": 6.644, "c": 5.616}, "sites": [["Ba", "2d", "1/3", "2/3", 0.1952], ["Ir", "1a", 0, 0, 0], ["Ga", "6i", 0.1517, 0.8483, 0.6803]], "relaxed_in": "r²SCAN", "starting_structure": "a calculated one from the Alexandria database"}, "values": {"unscreened_plasma_energy_of_free_electrons_eV": 3.37, "least_unscreened_plasma_energy_over_polarisations_eV": 3.15, "polarisation_of_plasmon_and_onset": "none, as they are those of the mean ε", "lowest_plasmon_eV": 11.68, "interband_onset_eV": null, "reflectance_percent": {"450 nm": 48, "550 nm": 57, "633 nm": 60, "650 nm": 61}, "permittivity_at_633_nm": {"ε1": -8.0, "ε2": 18}, "interband_ε2": {"0.5 eV": 66, "0.75 eV": 49, "1 eV": 40, "1.25 eV": 33, "1.5 eV": 26, "2 eV": 16, "3 eV": 9.7, "5 eV": 6.2}, "plasmonic_quality_−ε1/ε2_at_633_nm": 0.46, "colour_CIELAB": {"L*": 81, "a*": -3, "b*": 8, "C*": 9}, "sunlight_absorbed_by_an_opaque_piece_percent": 39, "daylight_through_a_10_nm_film_percent": 28, "width_of_hyperbolic_range_eV": 0.0, "absorption_of_a_small_sphere_in_water_um2_per_um3": {"400 to 700 nm": 21, "700 to 1350 nm": 5.5}, "mean_interband_ε2_from_800_to_2500_nm": 41}, "ground_state": {"method": "r²SCAN", "program": "dft", "energy_above_hull_meV_per_atom": 110, "magnetic_order": "none"}, "notes_on_the_results": {"notes": ["The free electrons' plasma energy is 3.37 eV (3.5 across c and 3.1 along c). With the transitions between bands, the lowest plasmon lies at 11.68 eV, where the mean ε₁ rises through zero and ε₂, with the free electrons' part, is 0.57.", "The mean ε₂ of the transitions between bands is already over 1 at 0.3 eV, the lowest energy that is looked at, so no onset is given. A clear window, in which it stays under 1 just above the plasmon, is looked for only where the plasmon lies under 5 eV.", "At 633 nm, by axis, ε is −3.5 + 15i across c and −17 + 22i along c. Depending on the polarisation, it reflects 54% across c and 72% along c, a contrast of 18 points.", "The absorption of a small sphere of it in water has no strong, clear peak between 0.5 and 5 eV, but rises to 80 μm² per μm³ by 5 eV. The sphere's plasmon needs ε₁ near −3.5 and a small ε₂.", "From 0.34 eV to 1.16 eV, ε₁ is negative for one polarisation and positive for another, and that is the widest of several such stretches. But to count as hyperbolic it has to be larger in size than ε₂ in both, and no such range is 0.05 eV wide. Within that stretch it comes nearest at 0.77 eV, where ε is −20 + 45i across c and 19 + 63i along c."]}, "run_times": {"this_property": ["r²SCAN single point with independent-particle optics (9 atoms, 384 k-points, 135 bands, k·p interpolation between the k-points): 2.8 min on 4 vCPUs (Intel Xeon)."]}}